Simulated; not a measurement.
{"formula": "Ba2InSe4", "space_group": "P2_1/m", "property": "orbital make-up of the electronic states", "method": {"name": "r²SCAN+rVV10, with Löwdin's projections of the states", "program": "our DFT code", "known_error": "In our tests on 61 crystals, our DFT code and VASP agreed within 0.05 eV on a centre and 1 point on a share nine times in ten, but another choice of orbitals often changes a share by 10 to 60% of itself, and typically moves a centre by 0.1 eV, or by 0.3 for an early metal's d and 0.7 for a metal's p."}, "notes": ["Our DFT code projects the states on free atoms' orbitals, made orthogonal by Löwdin's method, and our own script averages over energy, so counts and shares are approximate.", "A shell's centre is the mean energy of the middle 80% of its filled states, over all its element's atoms, and its marks are the means around their 10% and 90% points. Its count includes its share of the bonds, so a formally empty shell has one too.", "Energies are from the Fermi level, and states are counted down to −17 eV. A shell may have gaps between its marks, so its centre is a mean and needn't be a level. Weight in a distant band can pull a mark far out, and the centre too.", "Densities of states are of both spins, and are converged to about 5%, except beside narrow peaks and in dips. Those at the Fermi level are averaged over about 0.1 eV, so beside a steep edge they take in its tail.", "The rest of the states lies in shells that aren't named, such as most elements' outer s, or in no orbital, as between the atoms. Most metals' empty p shells aren't projected on, so their neighbours' counts and shares take in part of that weight.", "The empty d shell of Ba is projected on for the shares, and not for the counts.", "The d shell of Ba is wide enough to take in part of the neighbours' states, so its weight at the Fermi level can be too high.", "These states are calculated without spin–orbit coupling, which would split Ba 5p, In 5p and Se 4p."], "values": {"filled_shells": {"Ba 5p": {"electrons_per_atom": 6.0, "centre_eV": -12.98, "lower_mark_eV": -13.6, "upper_mark_eV": -12.0}, "In 5s": {"electrons_per_atom": 1.0, "centre_eV": -6.73, "lower_mark_eV": -13.3, "upper_mark_eV": -4.9}, "In 5p": {"electrons_per_atom": 1.8, "centre_eV": null, "lower_mark_eV": null, "upper_mark_eV": -2.3}, "Se 4p": {"electrons_per_atom": 4.9, "centre_eV": -2.26, "lower_mark_eV": -4.4, "upper_mark_eV": -1.1}}, "states_at_the_fermi_level_per_eV_per_atom": 0.071, "mean_states_per_eV_per_atom_in_ranges_from_the_fermi_level": {"−1.5 to 0 eV": 0.49, "−0.3 to 0 eV": 0.075, "0 to 0.3 eV": 0.073, "0 to 1.5 eV": 0.095}, "shares_at_the_fermi_level_percent": {"Se 4p": 85, "Ba 5d": 4, "In 5p": 3, "In 5s": 1, "the rest": 7}, "states_at_the_fermi_level_per_eV_per_atom_of_its_element": {"Ba 5d": 0.01, "In 5s": 0.007, "In 5p": 0.013, "Se 4p": 0.11}}, "structure": {"cell": {"a": 7.746, "b": 6.269, "c": 9.426, "beta": 107.98}, "sites": [["Ba", "2e", 0.2268, 0.25, 0.4371], ["Ba", "2e", 0.2612, 0.25, 0.9352], ["In", "2e", 0.7626, 0.25, 0.8144], ["Se", "2e", 0.9194, 0.25, 0.0938], ["Se", "2e", 0.9277, 0.25, 0.619], ["Se", "4f", 0.4917, 0.5201, 0.7388]], "relaxed_in": "r²SCAN+rVV10", "starting_structure": "a calculated one from the Alexandria database"}, "ground_state": {"method": "r²SCAN+rVV10", "program": "our DFT code", "energy_above_hull_meV_per_atom": 45, "magnetic_order": "none"}, "notes_on_the_results": {"notes": ["Part of In 5p lies far down, among the s bands, which pull its lower mark down to −13.4 eV, and can pull its centre too, which comes out at −5.93 eV, so neither is given as a value.", "Within 1.5 eV of the Fermi level the density of states, per eV and atom and averaged over about 0.1 eV, is highest (1.62) at the lower end of that range. Unaveraged, it is under 0.002, as in a gap or a very light band, from about +1.44 to +1.69 eV.", "The remaining notes are on the crystal's structure and ground state.", "Another structure of this formula, one built by analogy with a form of Ba₂InS₄, in space group P-1, lies 43 meV per atom below the crystal."]}, "run_times": {"this_property": ["Our DFT code, r²SCAN+rVV10 single point with density of states, 2 runs (14 atoms, 120 k-points, 792-point k-mesh for the density of states): 61 to 88 s each on 16 vCPUs (AMD EPYC).", "Of these, the runs added for the analysis of the shells (methods run: r²SCAN+rVV10) used 23 vCPU-minutes.", "Of these, the runs added for the analysis of the Fermi level (methods run: r²SCAN+rVV10) used 16 vCPU-minutes.", "A calculation may also rest on runs that weren't added for it."]}}